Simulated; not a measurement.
{"formula": "Sc6MoO12", "space_group": "R-3", "property": "point defect", "of": {"defect": "Mo on Sc's site"}, "method": {"name": "r²SCAN supercell at one k-point, searched from several starting structures in PBEsol, corrected for its size, and set against HSE06's band edges", "program": "VASP 6.6.1, with our DFT code for the band edges and the permittivity, and pydefect 0.10.1 for the correction"}, "notes": ["Charges from +3 to +1 were calculated, in a supercell of 114 atoms whose images lie 11.0 Å apart. There, at one mean-value k-point, away from Γ, VASP relaxed eleven defect structures with PBEsol, and then, with r²SCAN, the best at each charge that the defect held. A relaxation stops, often at its first step in the second functional, once it is predicted to gain under 4 meV more in the first or 8 meV in the second, and that gain is counted. One that runs out of steps may have up to 50 meV left. The size correction (after Kumagai and Oba) uses a static permittivity of 26 to 48 by axis.", "Where Mo has a partly filled d or f shell, its levels are less sure, since r²SCAN misplaces such a shell.", "The remaining notes are on the crystal's structure and ground state.", "The gap in r²SCAN is typically 20 to 30% too narrow, by our tests."], "caution": "Some of these results are doubtful; see the notes after them.", "values": {"host_band_gap_eV": 3.8, "stable_charges": [3, 2, 1, 0], "further_charges_may_be_stable": true, "transition_levels": [{"charges": "+3/+2", "above_valence_band_eV": 2.87, "below_conduction_band_eV": 0.93}, {"charges": "+2/+1", "above_valence_band_eV": 3.02, "below_conduction_band_eV": 0.78}, {"charges": "+1/0", "above_valence_band_eV": null, "below_conduction_band_eV": null}], "formation_energy_with_fermi_level_at_valence_band_top_eV": {"+3": -8.29, "+2": -5.42, "+1": -2.4, "0": null}, "formation_energy_with_fermi_level_in_mid_gap_eV": -2.59, "growth_for_these_energies": {"favours_the_defect": "most", "chemical_potentials_from_elements_at_0_K_eV": {"Mo": -1.62, "Sc": -6.11}, "in_equilibrium_with": ["the phases into which the crystal would decompose, in its place", "solid Sc₂O₃ from the Materials Project", "solid Sc₂Mo₃O₁₂ from the Materials Project", "solid MoO₂ from the Materials Project"]}, "opposite_growth": {"chemical_potentials_from_elements_at_0_K_eV": {"Mo": -5.38, "Sc": -7.99}, "in_equilibrium_with": ["the phases into which the crystal would decompose, in its place", "O₂ gas at 1000 K and 1 bar", "solid Sc₂O₃ from the Materials Project", "solid Sc₂Mo₃O₁₂ from the Materials Project"], "adds_to_formation_energy_eV": 1.88}, "unpaired_electrons": {"+3": 0, "+2": 1, "+1": 2}, "capture_of_a_carrier": {"charge_before": 2, "captures": "hole", "zero_phonon_line_eV": 2.87, "relaxation_energy_eV": 0.96, "mean_phonon_energy_meV": 74, "huang_rhys_factor": 13.0, "classical_barrier_to_nonradiative_capture_eV": 0.95, "emission_peak_if_radiative_eV": 1.91, "emission_width_at_300_K_eV": 0.67}}, "structure": {"cell": {"a": 9.228, "c": 8.729}, "sites": [["Sc", "18f", 0.0336, 0.2504, 0.6391], ["Mo", "3a", 0, 0, 0], ["O", "18f", 0.0251, 0.185, 0.8798], ["O", "18f", 0.0245, 0.217, 0.3946]], "relaxed_in": "r²SCAN", "starting_structure": "a calculated one from the Alexandria database"}, "ground_state": {"method": "r²SCAN", "program": "our DFT code", "energy_above_hull_meV_per_atom": 9, "magnetic_order": "none"}, "notes_on_the_results": {"notes": ["Aligned by the mean electrostatic potential, HSE06's valence-band top lies 0.66 eV below r²SCAN's, and its conduction-band bottom 0.33 eV above r²SCAN's, whose gap is 2.81 eV with the supercell's settings. Unless it is said below, a deep level stays put while those edges move, so its depth changes by that edge's shift.", "The level (+1/0) isn't given: a further electron may well be held like the one before it, but this method can't show how deeply. It isn't known whether the defect can turn negative.", "At a charge of +3, it has 6 O at 1.86 to 2.06 Å, where Sc had 6 O at 2.03 to 2.21 Å. At a charge of +2, with one unpaired electron and 83% of the atoms' spin on one Mo, it has 6 O at 1.91 to 2.16 Å, where Sc had 6 O at 2.03 to 2.21 Å. At a charge of +1, with two unpaired electrons and 76% of the atoms' spin on one Mo, it has 6 O at 1.98 to 2.13 Å, where Sc had 6 O at 2.03 to 2.21 Å.", "These energies put the crystal 9 meV per atom above its competing phases of other formulas, which is within the functional's error, so it is taken as level with them, which narrows the chemical potentials' range or fixes them.", "At a charge of +2 the defect can capture a hole from the valence-band top, which frees 2.87 eV. The atoms then move, by 2.0 amu^½ Å in mass-weighted distance, and give 0.96 eV to phonons, so the emission peaks at 1.91 eV. Of that relaxation, 0.35 eV is the correction for the cell's size, mostly for the ions' polarisation beyond it. The motion and its forces are only those within the cell. By the forces that set off that motion, the phonons' mean energy is 74 meV, and so the Huang–Rhys factor is 13. That makes the band 0.63 eV wide at half its height in the cold, and 0.67 eV at 300 K. The two states' parabolas cross 0.95 eV up, which is the classical barrier to capture without light. Any error in HSE06's gap passes into these energies. Stiff modes rule the phonons' mean energy, so the Huang–Rhys factor is a lower bound. This isn't the light of a transition within Mo's own d or f shells, which wasn't calculated. The hole is taken from its band's edge, though by this method it first traps itself in this crystal, by 0.68 eV, which would lower the zero-phonon line by as much. In our tests in GaN, this method's emission peaks were 0.15 to 0.9 eV too low.", "These numbers aren't settled, and are only for information. With the Fermi level at the valence-band top, the formation energy came out at 1.36 eV or less at a charge of 0. A bound isn't a run's energy, but that of the next charge with a weakly bound carrier added.", "O₂ is taken as no richer than at 1000 K and 1 bar, and all else is at 0 K. With the Fermi level less than 2.76 eV above the valence-band top its energy is below zero, so it would form until it had pushed the Fermi level back.", "The charge +2 is stable by only 0.07 eV, which is within this method's error, so it may not be stable at all. Each charge's spin was chosen at a k-point that splits degenerate levels, and in PBEsol unless another came close there, so a higher one may be the true one. Only the nearest neighbours are listed, so longer bonds may be left out. In such a compound of Mo, HSE06's gap may be too wide as well as too narrow, and the levels' depths err with it. The edges' error also passes into the formation energies of charged states, and of those with a shallow or localised carrier."], "on_the_method": {"known_error": "This sort of defect wasn't checked systematically, but donors' levels deeper than 0.1 eV were 0.4 eV from measured ones on average, and anion vacancies' 0.6 eV; formation energies were 0.5 eV off for Schottky and Frenkel pairs, nearly all in halides, and a like calculation of neutral oxygen vacancies was 0.8 eV off."}}, "run_times": {"this_property": ["Our DFT code, r²SCAN single point (19 atoms, 54 k-points): 12 s on 4 vCPUs (Intel Xeon 6975P-C).", "Our DFT code, HSE06 single point with band energies (19 atoms, 54 k-points, bands at 6 k-points): 1.7 min on 16 vCPUs (AMD EPYC).", "Our DFT code, r²SCAN single point with band energies (19 atoms, 100 k-points, bands at 4 k-points): 14 s on 4 vCPUs (Intel Xeon Platinum 8488C).", "Our DFT code, r²SCAN DFPT Γ-point phonons, permittivity and Born charges with their ground state (19 atoms, 81 k-points, further k-points of its own for the field's response): 41 s on 16 vCPUs (AMD EPYC).", "pydefect, finite-size charge corrections, 16 runs: 2 to 4 s each on 4 vCPUs, summing to 39 s.", "Its runs, timed or not, include those on the perfect crystal, and any on an element, but not those behind its hull of competing phases."]}}